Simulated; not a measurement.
{"formula": "Hf2MnCo", "space_group": "P4/mmm", "property": "magnetic ground state among collinear orders", "method": {"name": "r²SCAN", "program": "dft", "known_error": "On metals of V to Ni other than oxides and halides in our tests, it told rightly whether a magnet has a net moment or is an antiferromagnet in 82 of 96, made strong magnets' net moments 14% too large on average, and gave moments to 13 of 22 that have no magnetic order. Its competing phases and elements may have used any of our builds. Put on one zero, their energies agreed within 0.13 meV per atom in nine of ten, but about one magnetic run in fifty ended in another state."}, "notes": ["The moments are spins alone, and a site's is that within a sphere whose radius is about 0.4 of its atom's shortest bond.", "The values with spin–orbit coupling rest on a further run, with no atom moved and the spins started along c. All the others leave it out.", "The polarisation is averaged over about 0.1 eV.", "Moments that are too large can reverse the polarisation's sign, as they do in iron.", "r²SCAN puts the magnetic metals Cr, Fe and Co too low in energy beside many of their compounds, so one that has been made can seem unstable, most of all where that element is among its competing phases.", "In our tests r²SCAN made most magnetic metals' net moments too large, a few by over half. A weak moment can be several times too large, and even a large one may not be real."], "caution": "Some of these results are doubtful; see the notes after them.", "structure": {"cell": {"a": 3.152, "c": 6.285}, "sites": [["Hf", "2g", 0, 0, 0.2452], ["Mn", "1c", 0.5, 0.5, 0], ["Co", "1d", 0.5, 0.5, 0.5]], "relaxed_in": "r²SCAN", "starting_structure": "a calculated one from the Alexandria database"}, "values": {"magnetic_order": "ferrimagnetic", "kind_of_order_is_decided_in_this_method": false, "net_moment_μB_per_formula_unit": 0.27, "magnetisation_T": 0.05, "site_moments_μB": {"Hf": -0.06, "Mn": -0.46, "Co": 1.17}, "spin_polarisation_at_fermi_level_percent": 52, "with_spin_orbit": {"sizes_of_spin_moments_μB": {"Mn": 0.46, "Co": 1.17}, "net_spin_moment_μB_per_formula_unit": 0.28}, "without_it_on_the_same_k_points": {"sizes_of_spin_moments_μB": {"Mn": 0.46, "Co": 1.17}, "net_spin_moment_μB_per_formula_unit": 0.27}, "list_of_orders": [{"order": "the ground state's order (spins opposed in all of the Co–Mn pairs at 3.14 Å, none of the Mn–Mn pairs at 3.15 Å, none of the Co–Co pairs at 3.15 Å and none at 6.28 Å)", "energy_meV_per_magnetic_atom": 0}, {"order": "spins opposed in none of the Co–Co pairs at 3.15 Å and all at 6.28 Å (no moment on Mn)", "energy_meV_per_magnetic_atom": 3.4}, {"order": "spins opposed in none of the Co–Mn pairs at 3.14 Å, half of the Mn–Mn pairs at 3.15 Å, half of the Co–Co pairs at 3.15 Å and none at 6.28 Å (0.4 μB on Mn)", "energy_meV_per_magnetic_atom": 56}]}, "ground_state": {"method": "r²SCAN", "program": "dft", "energy_above_hull_meV_per_atom": 66}, "notes_on_the_results": {"notes": ["Another order lies about as low in the rougher runs, and the net moment is small, so the kind of order isn't decided.", "By their coarse meshes of k-points, the list's energies can be several meV off.", "Learned potentials relaxed some other structures of this formula and put them higher, and DFT didn't calculate them, so one may still be lower.", "This is the lowest state found from 16 collinear starts. The list's distances and energies, per Co, are from rougher runs with fewer k-points, on the structure relaxed from parallel spins. With the two compared states relaxed and with the full k-points, this state lies 37 meV per Co below parallel spins. The list leaves out further states, from +56 up."]}}